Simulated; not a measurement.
{"formula": "Ru4Ir3", "space_group": "P6_3/m", "property": "Mössbauer parameters", "of": {"nucleus": "193Ir"}, "method": {"name": "r²SCAN", "program": "dft", "known_error": "These runs use's own PAW data, which differ from the ground state's."}, "notes": ["Spin–orbit coupling is left out, which can move the gradients at and beside Ir. In our tests it moved some heavy elements' by next to nothing, and Bi's in Bi₂Se₃ by over half."], "structure": {"cell": {"a": 7.202, "c": 4.3}, "sites": [["Ru", "2c", "1/3", "2/3", 0.25], ["Ru", "6h", 0.4791, 0.0959, 0.25], ["Ir", "6h", 0.0469, 0.8053, 0.25]], "relaxed_in": "r²SCAN", "starting_structure": "a calculated one from the Alexandria database"}, "values": {"sites": {"Ir": {"isomer_shift_mm_per_s": 0.57, "quadrupole_splitting_mm_per_s": 0.16, "Vzz_1e21_V_per_m2": 0.97, "asymmetry": 0.66, "Vzz_axis": "at right angles to c"}}}, "ground_state": {"method": "r²SCAN", "program": "dft", "energy_above_hull_meV_per_atom": 15, "magnetic_order": "none"}, "notes_on_the_results": {"notes": ["The parameters are for atoms at rest. Velocities are for the γ ray of 73 keV. The splitting has the sign of eQVzz, for the ground level's tabulated quadrupole moment Q of +751 mb (Stone, IAEA, INDC(NDS)-0833, 2021).", "At Ir, a coarser mesh of k-points changes the quadrupole splitting by 0.04 mm/s.", "By Löwdin's projections in the DFT code, Ir's d orbitals hold 7.83 electrons, and dxy + dx²−y² − (dxz + dyz)/2 − dz² is −0.05, with z along the axis of Vzz. These counts move charge from anions to cations, so they compare only between sites with like neighbours, and to about 0.03 electron. A positive imbalance makes Vzz more positive, but uneven p orbitals, which aren't counted, often outweigh it.", "The isomer shift is against Ir metal, from the density at the nucleus by a straight line that is fitted to the measured shifts of 7 sites. So few sites make the known error itself unsure, and five of them are complex ions, which we calculated in salts of our own choice."]}, "run_times": {"this_property": ["r²SCAN single point with electric field gradients (14 atoms, 1,125 k-points): 1.8 min on 4 vCPUs (Intel Xeon).", "r²SCAN single point with electric field gradients on a coarser k-mesh as a check (14 atoms, 588 k-points): 26 s on 4 vCPUs (Intel Xeon).", "r²SCAN single point (14 atoms, 588 k-points): 15 s on 16 vCPUs (Intel Xeon).", "Together these used 13 vCPU-minutes."]}}